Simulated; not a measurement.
{"formula": "GdYFe2O6", "space_group": "Pmc2_1", "property": "a calculation that gave no result", "of": {"calculation": "the spins' linear response", "settings": {"transition": "Néel", "functional": "r2SCAN"}}, "method": {"name": "the spins' linear response, for the crystal as relaxed in r²SCAN+U (U = 2.5 eV on Fe)", "program": "dft"}, "notes": ["The remaining notes are on the crystal's structure and ground state.", "In our tests on oxides, the gap in r²SCAN with a U missed measured ones by 0.5 eV on average, and was about as often too wide as too narrow.", "r²SCAN+U can choose the wrong magnetic order, or give one to a crystal that really has none."], "caution": "The crystal's structure or ground state is in some doubt; see the notes after the results.", "structure": {"cell": {"a": 7.656, "b": 5.315, "c": 5.612}, "sites": [["Gd", "2a", 0, 0.2324, 0], ["Y", "2b", 0.5, 0.2679, 0.1332], ["Fe", "4c", 0.252, 0.2493, 0.5657], ["O", "2a", 0, 0.3539, 0.5997], ["O", "2b", 0.5, 0.1375, 0.5241], ["O", "4c", 0.197, 0.056, 0.2619], ["O", "4c", 0.3087, 0.4449, 0.8682]], "relaxed_in": "r²SCAN+U (U = 2.5 eV on Fe)", "starting_structure": "a calculated one from the Materials Project"}, "ground_state": {"method": "r²SCAN+U", "program": "dft", "energy_above_hull_meV_per_atom": 1, "magnetic_order": "antiferromagnetic", "kind_of_order_is_decided_in_this_method": false}, "notes_on_the_results": {"notes": ["The calculation in r²SCAN gave no ordering temperature. The response leaves out the U with which the crystal was relaxed. The response couldn't be completed, as happens where a moment dies on the finer mesh or the state is unstable, so there are no values.", "The remaining notes are on the crystal's structure and ground state.", "The magnetic order is undecided, since the lowest states are too close to rank with confidence."]}, "run_times": {"this_calculation": ["r²SCAN single point (20 atoms, 72 k-points, spin-polarised, light settings): 19 s on 16 vCPUs (Intel Xeon).", "r²SCAN single point with exchange couplings, stopped by an error (20 atoms, 80 k-points, spin-polarised): 16 min on 16 vCPUs (Intel Xeon).", "Together these used 4.4 vCPU-hours."]}}